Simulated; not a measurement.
{"formula": "BaPt2Cd4", "space_group": "P4_2/mnm", "property": "Bader charges", "method": {"name": "r²SCAN, with Bader's analysis of the density", "program": "our DFT code", "known_error": "In our tests on over 100 crystals, our DFT code's and VASP's mean charges of an element differed by 0.01 e in the median, and by about 0.3 e at most, in perchlorates, where our DFT code's match a calculation with all the electrons."}, "notes": ["A Bader charge is not an oxidation state: in a salt it's usually smaller, and in an alloy it also counts how the atoms share the space.", "Our own script averages the atoms' charges, and gives any maximum of the density on a bond between two like atoms of a non-metal or metalloid to those atoms.", "Electrons between the atoms, as in an electride, count as an atom's unless the density has a maximum there.", "The values leave out spin–orbit coupling."], "values": {"mean_charges_e": {"Ba": 1.32, "Pt": -1.12, "Cd": 0.23}, "mean_basin_volumes_Å3": {"Ba": 25.8, "Pt": 26.6, "Cd": 19.9}}, "structure": {"cell": {"a": 8.449, "c": 4.451}, "sites": [["Ba", "2a", 0, 0, 0], ["Pt", "4f", 0.2789, 0.2789, 0], ["Cd", "8i", 0.1584, 0.5888, 0]], "relaxed_in": "r²SCAN", "starting_structure": "a measured one from the Crystallography Open Database"}, "ground_state": {"method": "r²SCAN", "program": "our DFT code", "energy_above_hull_meV_per_atom": 0, "magnetic_order": "none"}, "run_times": {"this_property": ["Our DFT code, r²SCAN single point with Bader charges (14 atoms, 300 k-points): 48 s on 4 vCPUs (AMD EPYC)."]}}